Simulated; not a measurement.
{"formula": "FeRh2Ir", "space_group": "I4/mmm", "property": "magnetic ground state among collinear orders", "method": {"name": "r²SCAN", "program": "dft", "known_error": "On metals of V to Ni other than oxides and halides in our tests, it told rightly whether a magnet has a net moment or is an antiferromagnet in 82 of 96, made strong magnets' net moments 14% too large on average, and gave moments to 13 of 22 that have no magnetic order. Its competing phases and elements may have used any of our builds. Put on one zero, their energies agreed within 0.13 meV per atom in nine of ten, but about one magnetic run in fifty ended in another state."}, "notes": ["The moments are spins alone, and a site's is that within a sphere whose radius is about 0.4 of its atom's shortest bond.", "The values with spin–orbit coupling rest on a further run, with no atom moved and the spins started along c. All the others leave it out.", "r²SCAN puts the magnetic metals Cr, Fe and Co too low in energy beside many of their compounds, so one that has been made can seem unstable, most of all where that element is among its competing phases.", "Plain r²SCAN's moments in the antiferromagnetic metals that we tested were about right where the measured ones are large, but 1 to 2 μB too high where those are about 2 μB or less. Plain r²SCAN also gives moments, small or large, to many metals that have no magnetic order."], "caution": "Some of these results are doubtful; see the notes after them.", "structure": {"cell": {"a": 3.779, "c": 7.585}, "sites": [["Fe", "2a", 0, 0, 0], ["Rh", "4d", 0, 0.5, 0.25], ["Ir", "2b", 0, 0, 0.5]], "relaxed_in": "r²SCAN", "starting_structure": "a calculated one from the Alexandria database"}, "values": {"magnetic_order": "antiferromagnetic", "kind_of_order_is_decided_in_this_method": true, "net_moment_μB_per_formula_unit": 0.0, "site_moments_μB": {"Fe": [3.3, -3.3], "Rh": [0.22, -0.22, 0.09, -0.09], "Ir": [0.22, -0.22, 0.0]}, "with_spin_orbit": {"sizes_of_spin_moments_μB": {"Fe": 3.28, "Rh": {"from": 0.09, "to": 0.21}, "Ir": {"from": 0.0, "to": 0.2}}}, "without_it_on_the_same_k_points": {"sizes_of_spin_moments_μB": {"Fe": 3.29, "Rh": {"from": 0.09, "to": 0.22}, "Ir": {"from": 0.0, "to": 0.22}}}, "list_of_orders": [{"order": "the ground state's order (spins opposed in 1/4 of the Fe–Fe pairs at 3.79 Å and 1/4 at 4.64 Å)", "energy_meV_per_magnetic_atom": -47}, {"order": "spins opposed in half of the Fe–Fe pairs at 3.79 Å and half at 4.64 Å", "energy_meV_per_magnetic_atom": -20}, {"order": "parallel spins", "energy_meV_per_magnetic_atom": 0}, {"order": "spins opposed in half of the Fe–Fe pairs at 3.79 Å and 1/4 at 4.64 Å", "energy_meV_per_magnetic_atom": 2.8}, {"order": "spins opposed in all of the Fe–Fe pairs at 3.79 Å and half at 4.64 Å", "energy_meV_per_magnetic_atom": 92}]}, "ground_state": {"method": "r²SCAN", "program": "dft", "energy_above_hull_meV_per_atom": 20}, "notes_on_the_results": {"notes": ["By their coarse meshes of k-points, the list's energies can be several meV off.", "Spins are opposed in 1/4 of the Fe–Fe pairs at 3.78 Å and in 1/4 at 4.64 Å. The spins form (101) layers 3.4 Å apart, two up and two down.", "This is the lowest state found from eight collinear starts. The list's distances and energies, per Fe, are from rougher runs with fewer k-points, on the structure relaxed from parallel spins. With the two compared states relaxed and with the full k-points, this state lies 48 meV per Fe below parallel spins. The list leaves out further states, from +25 up.", "By our own fit to the orders' energies, the couplings compete. So a non-collinear order, which this search leaves out, is likely to be lower.", "In its magnetic order, a distortion shifts atoms by up to 0.01 Å, which is averaged out in the structure that is given."]}}